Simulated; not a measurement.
{"formula": "Ca2MgRhO6", "space_group": "C2/m", "property": "orbital make-up of the electronic states", "method": {"name": "r²SCAN, with Löwdin's projections of the states", "program": "our DFT code", "known_error": "In our tests on 61 crystals, our DFT code and VASP agreed within 0.05 eV on a centre and 1 point on a share nine times in ten, but another choice of orbitals often changes a share by 10 to 60% of itself, and typically moves a centre by 0.1 eV, or by 0.3 for an early metal's d and 0.7 for a metal's p."}, "notes": ["Our DFT code projects the states on free atoms' orbitals, made orthogonal by Löwdin's method, and our own script averages over energy, so counts and shares are approximate.", "A shell's centre is the mean energy of the middle 80% of its filled states, over all its element's atoms, and its marks are the means around their 10% and 90% points. Its count includes its share of the bonds, so a formally empty shell has one too.", "What a shell has below the lowest energy that is counted, as in the 2s bands of N, O and F, is left out, so its count can be short.", "Energies are from the valence-band top, and states are counted down to −12 eV. A shell may have gaps between its marks, so its centre is a mean and needn't be a level. Weight in a distant band can pull a mark far out, and the centre too.", "The shares of the highest filled and the lowest empty state are means over any states that are degenerate with them. Those within 0.3 eV can differ, since a flatter band nearby can outweigh that state.", "The rest of the states lies in shells that aren't named, such as most elements' outer s, or in no orbital, as between the atoms. Most metals' empty p shells aren't projected on, so their neighbours' counts and shares take in part of that weight.", "The empty d shell of Ca is projected on for the shares, and not for the counts.", "The d shell of Ca is wide enough to take in part of the neighbours' states, so its weight in the filled states can be too high.", "The remaining notes are on the crystal's structure and ground state.", "r²SCAN can choose the wrong magnetic order, or give one to a crystal that really has none."], "caution": "The crystal's structure or ground state is in some doubt; see the notes after the results.", "values": {"filled_shells": {"Rh 4d": {"electrons_per_atom": 6.4, "centre_eV": -4.92, "lower_mark_eV": -6.1, "upper_mark_eV": -0.8}, "O 2p": {"electrons_per_atom": 5.1, "centre_eV": -2.21, "lower_mark_eV": -5.3, "upper_mark_eV": -0.5}}, "shares_within_0.3_eV_of_the_valence_band_top_percent": {"O 2p": 77, "Rh 4d": 18, "Ca 3d": 2, "the rest": 2}, "shares_within_0.3_eV_of_the_conduction_band_bottom_percent": {"O 2p": 47, "Rh 4d": 46, "Ca 3d": 3, "the rest": 4}, "shares_of_the_highest_filled_state_percent": {"O 2p": 70, "Rh 4d": 25, "Ca 3d": 3, "the rest": 2}, "shares_of_the_lowest_empty_state_percent": {"Rh 4d": 51, "O 2p": 41, "Ca 3d": 3, "the rest": 5}}, "structure": {"cell": {"a": 9.363, "b": 5.431, "c": 5.482, "beta": 125.06}, "sites": [["Ca", "4i", 0.2491, 0, 0.7335], ["Mg", "2a", 0, 0, 0], ["Rh", "2d", 0, 0.5, 0.5], ["O", "4i", 0.2602, 0, 0.1663], ["O", "8j", 0.0521, 0.2543, 0.3112]], "relaxed_in": "r²SCAN", "starting_structure": "a calculated one from the Alexandria database"}, "ground_state": {"method": "r²SCAN", "program": "our DFT code", "energy_above_hull_meV_per_atom": 44, "magnetic_order": "antiferromagnetic"}, "notes_on_the_results": {"notes": ["The remaining notes are on the crystal's structure and ground state.", "In its magnetic order, a distortion shifts atoms by up to 0.02 Å, which is averaged out in the structure that is given.", "Without a U, the gap in r²SCAN of a compound with moments on an open d shell can be several times too narrow.", "The ground state leaves out spin–orbit coupling, which is strong on Rh, and can change or remove the moments, and with them the order and any gap."]}, "run_times": {"this_property": ["Our DFT code, r²SCAN single point with density of states, 2 runs (20 atoms, 144 k-points, 700-point k-mesh for the density of states, spin-polarised): 60 to 81 s each on 16 vCPUs (AMD EPYC).", "Of these, the runs added for the analysis of the shells (methods run: r²SCAN) used 16 vCPU-minutes.", "Of these, the runs added for the analysis of the band edges (methods run: r²SCAN) used 22 vCPU-minutes.", "A calculation may also rest on runs that weren't added for it."]}}